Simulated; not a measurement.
{"formula": "Ba2InSbS5", "space_group": "Cmc2_1", "property": "phonon spectrum", "method": {"name": "harmonic phonons by finite displacements in r²SCAN+rVV10", "program": "Our DFT code for the forces and phonopy 4.13 for the interpolation, with our own scripts for the force constants and sums", "known_error": "In our tests of r²SCAN, 11 of 136 crystals with a measured structure had an imaginary mode, and in 7 crystals whose lowest mode was at 20i to 73i cm⁻¹, VASP's lay within 9 cm⁻¹ of it."}, "notes": ["The force constants are from frozen waves at 6 distinct wavevectors, on a superlattice that is at least 8 Å across.", "The LO–TO splitting is from Born charges and ε∞ found by perturbation theory in our DFT code with r²SCAN.", "The optical frequencies at Γ are without the shift of the longitudinal modes.", "The zone's boundary is listed only where a wave doubles the cell.", "The dispersion's lines are in the reciprocal axes of the conventional cell, and run from Γ up to the wave that doubles the primitive cell. A point with * is interpolated, which is least sure for the lowest branches, and can make a real mode imaginary. At ζ = 0 the longitudinal modes have their shift for that direction. On a superlattice under 10 Å across, a low mode with * can be off by half or more, as one was in our test of HfVGe.", "A negative frequency is an imaginary one.", "Wavevectors q are in the reciprocal axes of the conventional cell. After ≡ comes the shortest equivalent one.", "The values leave out spin–orbit coupling.", "The remaining notes are on the crystal's structure and ground state.", "The gap in r²SCAN+rVV10 is typically 20 to 30% too narrow, by our tests."], "caution": "Some of these results are doubtful; see the notes after them.", "structure": {"cell": {"a": 4.148, "b": 18.252, "c": 12.728}, "sites": [["Ba", "4a", 0, 0.1127, 0], ["Ba", "4a", 0, 0.131, 0.3808], ["In", "4a", 0, 0.4413, 0.2404], ["Sb", "4a", 0, 0.2189, 0.6664], ["S", "4a", 0, 0.0419, 0.6339], ["S", "4a", 0, 0.2833, 0.0289], ["S", "4a", 0, 0.3131, 0.3197], ["S", "4a", 0, 0.3528, 0.6877], ["S", "4a", 0, 0.4959, 0.909]], "relaxed_in": "r²SCAN+rVV10", "starting_structure": "a calculated one from the Alexandria database"}, "values": {"has_imaginary_modes": true, "most_imaginary_frequency_cm-1": -92, "most_imaginary_at": "q = (1/2, 1/2, 1/2)", "highest_frequency_cm-1": 345, "optical_frequencies_at_gamma_cm-1": [-72, -60, 42, 51, 57, 60, 62, 67, 68, 69, 73, 75, 80, 86, 89, 89, 91, 92, 97, 102, 110, 113, 124, 142, 144, 167, 170, 170, 171, 179, 179, 179, 187, 204, 207, 209, 211, 228, 233, 240, 253, 267, 270, 270, 278, 290, 291, 308, 310, 325, 342], "highest_longitudinal_frequency_at_gamma_cm-1": 344, "frequencies_at_zone_boundary_cm-1": {"q = (1/2, 1/2, 1/2)": [-92, -92, 63, 63, 65, 65, 68, 68, 74, 74, 76, 76, 82, 82, 89, 89, 93, 93, 101, 101, 118, 118, 127, 127, 134, 134, 140, 140, 158, 158, 174, 174, 190, 190, 196, 196, 207, 207, 211, 211, 216, 216, 224, 224, 261, 261, 271, 271, 300, 300, 311, 311, 326, 326], "q = (1/2, 1/2, 0)": [-92, -89, 62, 62, 65, 66, 66, 68, 72, 74, 75, 80, 82, 83, 89, 90, 92, 93, 104, 104, 116, 117, 124, 125, 136, 136, 140, 141, 156, 158, 174, 176, 190, 190, 196, 197, 206, 207, 210, 212, 215, 216, 222, 226, 261, 262, 271, 271, 300, 300, 311, 311, 322, 330], "q = (1, 0, 0) ≡ (0, 1, 0)": [-73, -60, 31, 42, 42, 42, 43, 48, 57, 62, 64, 67, 69, 71, 73, 77, 79, 86, 93, 98, 98, 100, 101, 102, 112, 125, 151, 151, 170, 171, 173, 177, 180, 180, 181, 188, 206, 207, 211, 219, 233, 238, 242, 249, 268, 272, 280, 282, 290, 291, 313, 324, 333, 345], "q = (1, 0, 1/2) ≡ (0, 1, 1/2)": [-65, -65, 36, 36, 47, 47, 49, 49, 58, 58, 65, 65, 71, 71, 73, 73, 83, 83, 90, 90, 99, 99, 103, 103, 119, 119, 150, 150, 170, 170, 173, 173, 180, 180, 187, 187, 209, 209, 211, 211, 238, 238, 242, 242, 272, 272, 281, 281, 291, 291, 317, 317, 340, 340], "q = (0, 0, 1/2)": [-65, -65, 27, 27, 37, 37, 46, 46, 62, 62, 66, 66, 68, 68, 77, 77, 81, 81, 96, 96, 98, 98, 105, 105, 123, 123, 142, 142, 168, 168, 171, 171, 179, 179, 189, 189, 209, 209, 215, 215, 231, 231, 250, 250, 269, 269, 281, 281, 291, 291, 309, 309, 339, 339]}, "dispersion_cm-1": {"(ζ, 0, 0)": {"ζ = 0": [-60, 0, 0, 0, 42, 51, 57, 60, 62, 63, 67, 69, 69, 73, 75, 81, 86, 89, 89, 92, 97, 101, 110, 113, 123, 138, 143, 144, 167, 171, 171, 171, 179, 179, 187, 204, 206, 207, 209, 228, 233, 240, 240, 253, 267, 270, 270, 278, 291, 308, 310, 317, 325, 342], "ζ = 1/2*": [-92, -90, 61, 62, 65, 65, 66, 69, 70, 74, 77, 82, 83, 83, 87, 90, 92, 92, 103, 105, 117, 117, 122, 125, 135, 138, 140, 141, 156, 158, 175, 175, 190, 190, 196, 197, 206, 207, 210, 211, 214, 217, 223, 225, 261, 262, 271, 271, 300, 300, 311, 311, 322, 330], "ζ = 1": [-73, -60, 31, 42, 42, 42, 43, 48, 57, 62, 64, 67, 69, 71, 73, 77, 79, 86, 93, 98, 98, 100, 101, 102, 112, 125, 151, 151, 170, 171, 173, 177, 180, 180, 181, 188, 206, 207, 211, 219, 233, 238, 242, 249, 268, 272, 280, 282, 290, 291, 313, 324, 333, 345]}, "(0, ζ, 0)": {"ζ = 0": [-72, -60, 0, 0, 0, 42, 51, 57, 60, 62, 67, 68, 70, 73, 76, 80, 86, 89, 89, 91, 95, 98, 101, 110, 113, 124, 143, 151, 167, 170, 171, 179, 179, 179, 179, 192, 204, 207, 211, 227, 233, 239, 240, 254, 267, 270, 270, 288, 290, 291, 308, 325, 332, 344], "ζ = 1/2*": [-72, -60, 19, 22, 34, 43, 47, 53, 56, 62, 65, 68, 70, 70, 76, 79, 85, 87, 90, 94, 96, 99, 101, 108, 113, 125, 146, 151, 170, 170, 171, 178, 179, 179, 180, 190, 205, 207, 211, 223, 231, 239, 245, 249, 268, 271, 275, 286, 290, 291, 310, 325, 332, 344], "ζ = 1": [-73, -60, 31, 42, 42, 42, 43, 48, 57, 62, 64, 67, 69, 71, 73, 77, 79, 86, 93, 98, 98, 100, 101, 102, 112, 125, 151, 151, 170, 171, 173, 177, 180, 180, 181, 188, 206, 207, 211, 219, 233, 238, 242, 249, 268, 272, 280, 282, 290, 291, 313, 324, 333, 345]}, "(0, 0, ζ)": {"ζ = 0": [-72, -60, 0, 0, 0, 43, 51, 57, 60, 62, 68, 68, 69, 73, 75, 80, 86, 89, 91, 92, 97, 98, 101, 112, 119, 123, 143, 144, 168, 170, 171, 171, 179, 179, 187, 189, 207, 209, 211, 221, 228, 238, 245, 253, 268, 270, 278, 284, 290, 291, 308, 310, 335, 342], "ζ = 1/4*": [-70, -61, 14, 19, 24, 38, 52, 55, 59, 63, 65, 68, 68, 75, 75, 79, 81, 84, 92, 95, 98, 100, 101, 109, 121, 124, 142, 143, 168, 170, 170, 171, 179, 179, 188, 189, 207, 210, 211, 219, 229, 235, 247, 252, 268, 270, 279, 283, 291, 291, 309, 310, 336, 341], "ζ = 1/2": [-65, -65, 27, 27, 37, 37, 46, 46, 62, 62, 66, 66, 68, 68, 77, 77, 81, 81, 96, 96, 98, 98, 105, 105, 123, 123, 142, 142, 168, 168, 171, 171, 179, 179, 189, 189, 209, 209, 215, 215, 231, 231, 250, 250, 269, 269, 281, 281, 291, 291, 309, 309, 339, 339]}}, "density_of_states": {"bin_width_cm-1": 20, "percent_of_modes": [0, 2, 5, 14, 11, 8, 5, 4, 7, 8, 8, 5, 1, 7, 3, 5, 4, 0], "percent_imaginary": 2.4}, "mean_frequency_cm-1": null, "zero_point_energy_meV_per_atom": null, "vibrational_entropy_J_per_K_mol_atoms": null, "isochoric_heat_capacity_J_per_K_mol_atoms": null}, "ground_state": {"method": "r²SCAN+rVV10", "program": "our DFT code", "energy_above_hull_meV_per_atom": 10, "magnetic_order": "none"}, "notes_on_the_results": {"notes": ["There are imaginary modes at 6 of the 6 wavevectors that were calculated. The lowest calculated mode is 92i cm⁻¹ at q = (1/2, 1/2, 1/2). It has 63% of its kinetic energy on S and 33% on Sb. S moves furthest. So the crystal would distort at 0 K, unless zero-point motion prevents it. Heat can make such a structure stable, which harmonic phonons can't show.", "The sums over the modes don't count as values, since they need every mode to be real. With every imaginary mode, which is 2.4% of all, taken as a real one of the same size, the sums over the zone give a mean frequency of 158 cm⁻¹, a zero-point energy of 29.5 meV per atom, and at 298 K an entropy of 36.7 and a heat capacity of 23.5 J/(K·mol of atoms)."]}, "run_times": {"this_property": ["Our DFT code, r²SCAN+rVV10 single point, 145 runs: from 11 s (18 atoms, 64 k-points) to 44 s (36 atoms, 32 k-points) on 16 vCPUs, summing to 59 min.", "Our DFT code, r²SCAN DFPT permittivity and Born charges with their ground state (18 atoms, 40 k-points, further k-points of its own for the field's response): 44 s on 16 vCPUs (AMD EPYC).", "phonopy, phonon spectrum and thermal properties from given force constants (18 atoms): 4 s on 4 vCPUs (AMD EPYC).", "phonopy, phonon density of states from given force constants (18 atoms): 2 s on 4 vCPUs (AMD EPYC).", "phonopy, phonon dispersion from given force constants (18 atoms): 2 s on 4 vCPUs (AMD EPYC).", "Together these used 16 vCPU-hours."]}}